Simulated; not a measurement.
{"formula": "Ba3AuIn", "space_group": "Fmmm", "property": "Mössbauer parameters", "of": {"nucleus": "197Au"}, "method": {"name": "r²SCAN", "program": "dft", "known_error": "Those of linear gold(I) were 11 to 38% too small, and those of square-planar gold(III) up to 1.9 mm/s off, most of all where the measured one is near zero."}, "notes": ["Spin–orbit coupling is left out, which can move the gradients at and beside Au and In. In our tests it moved some heavy elements' by next to nothing, and Bi's in Bi₂Se₃ by over half.", "Where the asymmetry is near 1, the signs and Vzz's axis say little.", "The line was fitted to shifts from −1.47 to +2.45 mm/s, so one outside that range may be further off."], "structure": {"cell": {"a": 7.829, "b": 10.585, "c": 18.475}, "sites": [["Ba", "8i", 0, 0, 0.2058], ["Ba", "16m", 0, 0.1997, 0.4019], ["Au", "8f", 0.25, 0.25, 0.25], ["In", "8g", 0.1854, 0, 0]], "relaxed_in": "r²SCAN", "starting_structure": "a calculated one from the Alexandria database"}, "values": {"sites": {"Au": {"isomer_shift_mm_per_s": null, "quadrupole_splitting_mm_per_s": 0.5, "Vzz_1e21_V_per_m2": 4.07, "asymmetry": 1.0}}}, "ground_state": {"method": "r²SCAN", "program": "dft", "energy_above_hull_meV_per_atom": 7, "magnetic_order": "none"}, "notes_on_the_results": {"notes": ["The parameters are for atoms at rest. Velocities are for the γ ray of 77.3 keV. The splitting has the sign of eQVzz, for the ground level's tabulated quadrupole moment Q of +547 mb (Stone, IAEA, INDC(NDS)-0833, 2021).", "At Au the isomer shift comes out as +7.46 mm/s.", "At Au the asymmetry is so near 1 that the quadrupole splitting and Vzz have no sign.", "By Löwdin's projections in the DFT code, Au's d orbitals hold 9.70 electrons, and dxy + dx²−y² − (dxz + dyz)/2 − dz² is 0.00, with z along the axis of Vzz. These counts move charge from anions to cations, so they compare only between sites with like neighbours, and to about 0.03 electron. A positive imbalance makes Vzz more positive, but uneven p orbitals, which aren't counted, often outweigh it.", "The isomer shift is against a source in Pt, from the density at the nucleus by a straight line that is fitted to the measured shifts of 12 sites. It misses those by nearly a fifth of their range, so the shift isn't given as a value."]}, "run_times": {"this_property": ["r²SCAN single point with electric field gradients (10 atoms, 1,152 k-points): 3.0 min on 4 vCPUs (Intel Xeon).", "r²SCAN single point with electric field gradients on a coarser k-mesh as a check (10 atoms, 504 k-points): 86 s on 4 vCPUs (Intel Xeon).", "r²SCAN single point (10 atoms, 240 k-points): 39 s on 4 vCPUs (AMD EPYC).", "Together these used 20 vCPU-minutes."]}}